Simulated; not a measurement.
{"property": "binding of a point defect to a dislocation", "host": "SiC", "host_structure": "4H", "dislocation": "basal 90° Shockley partial", "burgers_vector": "1/3⟨1-100⟩, 1.78 Å long", "line": "⟨11-20⟩", "glide_plane": "(0001)", "core": "C core", "form": "glide set, with the single-period reconstruction, which in r²SCAN lies 0.08 eV/Å above the lowest form found", "defect": "Ti in place of Si", "series": ["Substitutes for Si, and its vacancy, at the basal 90° Shockley partial (C core; single period) in 4H-SiC, by defect", "Ti in place of Si at the dislocations of 4H-SiC, by dislocation"], "definition": "The defect's energy in the perfect crystal less that at its best place found at the core, each over the same cell without it, so that a positive value means attraction. The defect is defined by the atoms added and removed, and may take any shape. The main value has the Fermi level at the middle of each method's own gap, and on each side the charge that HSE06 makes stable there, among those found. The cores' own bands keep their filling.", "cell": "A periodic cell of 896 atoms, 12.3 Å long along the line, has two straight dislocations of opposite sign, joined by a ribbon of single Shockley stacking fault. Each lies 19 Å from the nearest other, and the cell was strained to cancel its mean stress, except along the line. The two cores are chemically unlike. One dislocation takes the defect.", "method": "Plane-wave PAW DFT in our DFT code, at 0 K, with no vibrations or spin–orbit coupling. Every run has a cutoff of 330 eV (the middle of its fade, and below the program's default for many elements) and Gaussian smearing of 0.01 eV. r²SCAN relaxed the structures, at its own lattice. The values in HSE06 and a dielectric-dependent r²SCAN hybrid (15.1% exact exchange, which is 1/ε∞ in r²SCAN) are single points on those. Each supercell's energy follows our DFT code's search for lower electronic states, magnetic ones included. The reference is a perfect supercell of 896 atoms with the same length along the line. Forces are under 0.02 eV/Å, at the k-point (¼, ¼, ¼). Charged cells have Kumagai and Oba's correction, with r²SCAN's static permittivity (a mean of 10.0), and the two cells are aligned by the potential at the atoms farthest from the cores. A charge counts only where our own test finds its carriers bound to the defect, and not spread through the cell or along a core. A carrier that only a hybrid's own relaxation would trap is missed.", "search": "At the core the learned potential PET-MAD made 56 relaxations, from unlike sites and from random leaps. At each charge of the main search another learned potential relaxed 33 starts. DFT relaxed 16 structures: the lowest of those and some sites picked for their strain or bonding, and at other charges its own lowest and some with a bond opened. The perfect crystal was searched likewise, with 8 in DFT.", "known_errors": "This kind of calculation missed its small check against measurements. In Si, r²SCAN binds neutral O 44% and neutral B 90% more strongly than measured, and neutral Au 53% more weakly, though measurements average over sites. A weaker check of sites, mostly against images of nitride alloys, passed with 9 of 10: in eight cases in GaN, AlN and diamond (four from one experiment) r²SCAN puts the solute on the observed side of the core, as its size alone would, and in GaN it picks the dislocation that gathers more Al, but not the one that gathers more Mg. Binding energies in other hosts, and the charge levels, are unchecked. In 15 repeats, a cell with 1.8 times the atoms changed r²SCAN's binding by 0.025 eV (3%) on average, and by up to 0.08 eV (20%) for a charged dopant in GaAs. In 5, a longer line changed it by 0.016 eV (1%) on average. In 29 random cases, two searches from different seeds, one twice as wide and neither with exchanges of atoms, gave main values within 0.05 eV in 25. For a vacancy and an interstitial in SiC they differed by 0.6 and 0.7 eV (19 and 66%). In 6 cases the energy at some charge differed by over 0.1 eV, so the other charges and the levels are less sure. On 67 bindings in 14 semiconductors, r²SCAN in VASP differed by 0.024 eV (2%) on average, and at most by 0.18 eV (43%), for Cu in InP. That leaves out five in which VASP ended in another spin state, and those in which it gave no value. In 58 tests of r²SCAN, PBEsol and RPBE on small cells, these settings gave forces within 0.5% of those at 600 eV with the default cores.", "charge": {"at_the_core": 0, "in_the_perfect_crystal": 0}, "binding_energy_eV": {"r²SCAN": 1.1, "HSE06": 1.11, "dielectric-dependent r²SCAN hybrid": 1.1}, "by_charge": {"+2": {"r²SCAN at the core": "leaves holes in a band", "r²SCAN in the perfect crystal": "leaves holes in a band"}, "+1": {"r²SCAN at the core": "leaves holes in a band", "r²SCAN in the perfect crystal": "not calculated"}, "0": {"r²SCAN at the core": "4 C at 1.93–2.14 Å, 0.0 μB", "r²SCAN in the perfect crystal": "4 C at 2.00–2.02 Å, 0.0 μB", "binding_eV": {"r²SCAN": 1.1, "HSE06": 1.11}}, "−1": {"r²SCAN at the core": "4 C at 1.89–2.30 Å, 1.0 μB", "r²SCAN in the perfect crystal": "4 C at 2.01–2.11 Å, 1.0 μB, and metastable, as freeing carriers to a band gains 0.12 eV"}, "−2": {"r²SCAN at the core": "3 C at 1.83–2.21 Å, 0.0 μB", "r²SCAN in the perfect crystal": "leaves electrons in a band"}}, "charge_levels": {"about": "Transitions between the charges that count, in eV above the perfect crystal's valence edge, so with no shallow, hydrogen-like ones. HSE06 has only the charges that r²SCAN makes stable, or nearly so, in or near its gap, at the core or in the crystal. The core's are given only within the window in which the clean core stays neutral, as judged by the clean array's bands and by opening a bond to trap two carriers.", "r²SCAN": {"crystal's_gap": 2.61, "in_the_perfect_crystal": "none found", "window": [0.51, 2.07], "at_the_core": {"0/−1": 1.75}, "binding_eV_with_the_Fermi_level_at_the_window's_ends": [1.1, 1.42]}, "HSE06": {"crystal's_gap": 3.14, "in_the_perfect_crystal": {"0/−1": 3.0}, "window": [0.51, 2.61], "at_the_core": {"0/−1": 2.36, "−1/−2": 2.47}, "binding_eV_with_the_Fermi_level_at_the_window's_ends": [1.11, 1.5]}}, "structures_in_r²SCAN": {"about": "Of the main states. Atoms are given in Å from the guest, with z along the line, and at the core y normal to (0001). The crystal's nearest neighbours are 1.89 Å apart. A Löwdin charge depends on its basis, and suits only a comparison of the two places.", "clean_core": {"period_ang": 3.08, "in_6.16_ang_of_line": {"rings_of_3_4_5_or_7_atoms": {"5": 2, "7": 6}, "atoms_without_their_four_usual_neighbours": {"C bonded to 1 C and 3 Si": 4}}, "shortest_and_longest_bonds_ang": {"Si–C": [1.82, 1.99], "C–C": [1.72, 1.72]}, "least_and_greatest_bond_angle_deg": [96, 134]}, "at_the_core": {"ang_from_the_core's_middle": 1.6, "side": "away from the extra half-plane (stretched)", "clean_site's_Voronoi_volume_percent_over_the_crystal's": 2.7, "clean_site's_neighbours": {"C": 4}, "electron's_potential_energy_at_the_clean_site_over_the_far_atoms'_eV": -0.18, "nearest_atoms": "4 C at 1.93–2.14 Å", "ang_off_its_site": 0.13, "host_atoms_that_moved_over_0.3_bonds": 0, "Lowdin_charge_e": 1.12, "moment_added_to_the_cell_muB": 0.0, "atoms": ["Ti 0.00 0.00 0.00", "C -0.69 -0.82 -1.60", "C -0.14 2.01 -0.37", "C -0.89 -0.79 1.69", "C 2.03 -0.62 -0.26", "C -2.23 -0.74 -0.83", "Si -0.31 -2.61 1.26", "Si -1.08 2.52 1.16", "Si 0.07 -0.01 3.02", "Si 2.81 0.07 1.27", "Si 1.69 2.58 -0.35", "Si 0.12 -0.01 -3.17", "Si -3.11 0.01 0.82", "Si -0.27 -2.64 -1.84", "C -0.10 1.89 2.74", "Si 2.83 0.07 -1.79", "Si -1.07 2.54 -1.93", "Si 2.27 -2.47 -0.31", "C -2.37 -0.80 2.28"]}, "in_the_perfect_crystal": {"nearest_atoms": "4 C at 2.00–2.02 Å", "ang_off_its_site": 0.06, "host_atoms_that_moved_over_0.3_bonds": 0, "Lowdin_charge_e": 1.18, "moment_added_to_the_cell_muB": 0.0, "relaxation_volume_from_the_cell's_pressure_ang3": 5.3, "atoms": ["Ti 0.00 0.00 0.00", "C 0.96 -0.61 -1.65", "C 0.96 -0.61 1.65", "C -1.91 -0.61 0.00", "C 0.00 2.02 0.00", "Si -1.80 -2.47 0.00", "Si 0.91 -2.47 1.56", "Si 0.91 -2.47 -1.56", "C 0.00 -3.07 0.00", "Si 0.00 0.06 3.10", "Si 0.00 0.06 -3.10", "Si -2.69 0.06 1.55", "Si -2.69 0.06 -1.55", "Si 2.69 0.06 1.55", "Si 2.69 0.06 -1.55", "Si -0.89 2.59 1.54", "Si -0.89 2.59 -1.55", "Si 1.79 2.59 0.00"]}}, "run_times": ["r²SCAN relaxation of the host alone in the dipole's cell, with a search for lower electronic states, in our DFT code (896 atoms): 529 s on 32 vCPUs (AMD EPYC).", "a search of a defect's sites and shapes, with the learned potential PET-MAD, 2 runs (896 atoms): 189 to 236 s each on 16 vCPUs (AMD EPYC, Intel Xeon).", "r²SCAN relaxation of the defect in the dipole's cell, with a search for lower electronic states, in our DFT code, 7 runs (896 atoms): 1,103 to 1,943 s each on 32 vCPUs (AMD EPYC).", "relaxations with a learned potential, and not DFT, 9 runs (896 atoms): 8 to 12 s each on one shared H100.", "r²SCAN relaxation of the defect in the dipole's cell, with a search for lower electronic states, in our DFT code, 9 runs (896 atoms): 61 to 228 s each on one H100.", "r²SCAN relaxation of the host after the guest has left, in the dipole's cell, with a search for lower electronic states, in our DFT code, 2 runs (896 atoms): 35 to 39 s each on one H100.", "HSE06 single point of the defect in the dipole's cell, with a search for lower electronic states, in our DFT code, 3 runs (896 atoms): 81 to 119 s each on one H100.", "HSE06 single point of the host alone in the dipole's cell, with a search for lower electronic states, in our DFT code (896 atoms): 61 s on one H200.", "r²SCAN relaxation of carriers that the clean core traps, in the dipole's cell, with a search for lower electronic states, in our DFT code, 2 runs (896 atoms): 3,020 to 3,118 s each on 32 vCPUs (AMD EPYC).", "dielectric-dependent r²SCAN hybrid single point of the defect in the dipole's cell, with a search for lower electronic states, in our DFT code (896 atoms): 114 s on one H100.", "dielectric-dependent r²SCAN hybrid single point of the host alone in the dipole's cell, with a search for lower electronic states, in our DFT code (896 atoms): 83 s on one H100.", "r²SCAN relaxation of the host alone in the perfect supercell, with a search for lower electronic states, in our DFT code (896 atoms): 455 s on 32 vCPUs (AMD EPYC).", "r²SCAN relaxation of the defect in the perfect supercell, with a search for lower electronic states, in our DFT code, 8 runs (896 atoms): 876 to 2,845 s each on 32 vCPUs (AMD EPYC).", "HSE06 single point of the defect in the perfect supercell, with a search for lower electronic states, in our DFT code, 2 runs (896 atoms): 78 to 164 s each on one H100.", "HSE06 single point of the host alone in the perfect supercell, with a search for lower electronic states, in our DFT code (896 atoms): 61 s on one H200.", "dielectric-dependent r²SCAN hybrid single point of the defect in the perfect supercell, with a search for lower electronic states, in our DFT code (896 atoms): 96 s on one H100.", "dielectric-dependent r²SCAN hybrid single point of the host alone in the perfect supercell, with a search for lower electronic states, in our DFT code (896 atoms): 88 s on one H100."]}